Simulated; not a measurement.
{"formula": "La2P3N7", "space_group": "C2/c", "property": "electric field gradients and quadrupole couplings", "method": {"name": "r²SCAN", "program": "dft", "known_error": "In our tests on 74 crystals, 83 quadrupole couplings of various elements lay typically 10% from the measured ones, and within 25% four times in five, though small ones can be far off."}, "notes": ["The gradients are for atoms at rest. Vzz is the tensor's principal value of largest size. A coupling is the size of eQVzz/h, for the isotope's tabulated quadrupole moment Q (Stone, IAEA, INDC(NDS)-0833, 2021). A site's number counts its element's sites in the structure's order.", "The remaining notes are on the crystal's structure and ground state.", "The gap in r²SCAN is typically 20 to 30% too narrow, by our tests."], "caution": "Some of these results are doubtful; see the notes after them.", "values": {"sites": {"La": {"Vzz_1e21_V_per_m2": 11.0, "asymmetry": 0.09, "isotope": "139La", "quadrupole_coupling_size_MHz": 54.9, "highest_NQR_line_MHz": 11.8}, "P1": {"Vzz_1e21_V_per_m2": 2.05, "asymmetry": 0.51}, "P2": {"Vzz_1e21_V_per_m2": -3.8, "asymmetry": 0.03}, "N1": {"Vzz_1e21_V_per_m2": 4.5, "asymmetry": 0.33, "Vzz_axis": "at 27° to its shortest bond (to P)", "isotope": "14N", "quadrupole_coupling_size_MHz": 2.22, "highest_NQR_line_MHz": 1.85}, "N2": {"Vzz_1e21_V_per_m2": 5.06, "asymmetry": 0.9, "Vzz_axis": "at 32° to its shortest bond (to P)", "isotope": "14N", "quadrupole_coupling_size_MHz": 2.5, "highest_NQR_line_MHz": 2.44}, "N3": {"Vzz_1e21_V_per_m2": 3.12, "asymmetry": 0.43, "Vzz_axis": "along b (towards a neighbouring P)", "isotope": "14N", "quadrupole_coupling_size_MHz": 1.54, "highest_NQR_line_MHz": 1.32}, "N4": {"Vzz_1e21_V_per_m2": 5.16, "asymmetry": 0.79, "Vzz_axis": "at 29° to its shortest bond (to P)", "isotope": "14N", "quadrupole_coupling_size_MHz": 2.55, "highest_NQR_line_MHz": 2.42}}}, "structure": {"cell": {"a": 7.851, "b": 10.39, "c": 7.82, "beta": 111.1}, "sites": [["La", "8f", 0.2264, 0.042, 0.4787], ["P", "4e", 0, 0.7436, 0.25], ["P", "8f", 0.1145, 0.273, 0.1338], ["N", "4e", 0, 0.3445, 0.25], ["N", "8f", 0.0293, 0.3472, 0.9303], ["N", "8f", 0.107, 0.1212, 0.1336], ["N", "8f", 0.177, 0.163, 0.7713]], "relaxed_in": "r²SCAN", "starting_structure": "a guess, made by putting other elements into another crystal's structure, and relaxing or resizing it with learned potentials"}, "ground_state": {"method": "r²SCAN", "program": "dft", "energy_above_hull_meV_per_atom": 0, "magnetic_order": "none"}, "notes_on_the_results": {"notes": ["By Löwdin's projections, N1's p orbital along the axis of Vzz holds 1.32 electrons, and the two across it 1.58 each on average; N2's p orbital along the axis of Vzz holds 1.30 electrons, and the two across it 1.58 each on average; N4's p orbital along the axis of Vzz holds 1.31 electrons, and the two across it 1.57 each on average. These counts move charge from anions to cations, so they compare only between sites with like neighbours, and to about 0.03 electron. In our tests such counts followed large changes of a gradient, but not always those of about 10%.", "Where the asymmetry is near 1, Vzz's sign and axis say little."]}, "run_times": {"this_property": ["r²SCAN single point with electric field gradients (24 atoms, 144 k-points): 8 s on 16 vCPUs (AMD EPYC).", "r²SCAN single point (24 atoms, 144 k-points): 13 s on 16 vCPUs (AMD EPYC).", "Together these used 5.6 vCPU-minutes."]}}